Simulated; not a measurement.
{"film": "amorphous InGaZnO₄ (cooled at 3 K/ps)", "defect": "one H in an oxygen vacancy", "method": "Plane-wave PAW DFT in VASP 6.6.1, with the potentials In_d, Ga_d_GW, Zn, O and H, at 450 eV, in a periodic amorphous cell of about 72 metal atoms, made self-consistent at the one k-point (¼, ¼, ¼). Each run begins with a rough one in PBEsol, which in a charged cell gives a BRMIX warning, as it starts from neutral atoms. Every run is a single point at a structure that r²SCAN relaxed in our DFT code, in a cell that a learned potential had quenched. A defect's structure is a minimum from a search about one site. It needn't be the lowest there, nor its charge the stable one. The cell has one defect for about 100 O, and a uniform background cancels any charge. Its O are matched to the perfect film's by the least movement, which also names any vacant site, and a distance from the defect is from the nearest of that site and its H. r²SCAN and LAK are meta-GGAs, and HSE06 is a screened hybrid. A shift is a core electron's binding energy, as XPS sees it, less its element's mean in the perfect cell. An initial-state shift has no hole, and is that of the depth of r²SCAN's 1s level, for the metals too. A shift with the hole comes from the cost in total energy of taking an electron from one atom's O 1s, In 3d, Ga 2p or Zn 2p shell and out of the cell, while the valence electrons relax, without spin, and the atoms and the other core electrons are held. That cost less the 1s level's depth is set against its mean over eight O, or two atoms of that metal, drawn at random from the perfect cell, and the difference is added to the initial-state shift. A defect's cell is aligned with the perfect one on the levels of the half of the atoms that lie furthest from the defect. The atoms described are any hydroxyl's O, the nearest metal to any H on metal and, where electrons are trapped, the nearby metal or pair of metals whose spheres gain most s electrons in r²SCAN. Beside an H, those must also match the metals that hold the electrons in our DFT code. If that leaves no O or no metal, the most changed one is added, which is that within 4 Å whose 1s level the defect moves most, up or down. In, Ga and Zn count as bonded to O within 2.65, 2.35 and 2.5 Å, and to H within 2.45, 2.2 and 2.25, and H to O within 1.3.", "film's_making": "The film is modelled by 8 cubic, periodic and stoichiometric cells of 168 atoms, with no surface and no hydrogen of their own. A learned potential cooled each from a melt, at 3 K/ps from 1,900 to 700 K, at no pressure. r²SCAN relaxed the cells to zero pressure, though a cube keeps a shear stress of about 1 GPa, and aged them: it put a vacancy (neutral, and +2) or a proton at each O, or a hydride beside each metal atom, relaxed, undid that and relaxed again, and kept any form that was over 0.04 eV lower with no O–O or metal–metal bond. A wider search can still find lower ones. A sputtered or ALD film isn't made so, and its structure may differ.", "known_errors": "An initial-state shift can have the wrong sign beside a defect: in our first 450 or so defects, r²SCAN's hole added 0.4 to 1.0 eV at a hydroxyl, and took 0.3 to 1.0 eV from a metal with trapped electrons, 0.2 ± 0.1 from a hydride's metal and 0.1 ± 0.2 from an O beside a vacancy. Beside a charged defect that was alone, with no free carriers, the shifts would be roughly 0.2 eV higher for each positive charge and lower for each negative one, which can be 100% of them, and that isn't added. The few drawn atoms leave the zero of the shifts with a hole unsure by about 0.04 eV, or 8% of a shift of 0.5 eV. In five defects' cells, a cutoff of 600 eV or four k-points moved r²SCAN's shifts by at most 0.01 eV, or 2% of their mean size. Between gases, such shifts were within about 5% of those of PySCF with all electrons, though each metal had only two or three gases. No larger cell was tried, and no second code has repeated a film.", "lab_check": "Against hydroxyls' measured O 1s shifts in eight crystalline hydroxides and oxyhydroxides, r²SCAN's were 14% (0.16 eV) off on average, mostly too small, which passes our bar of 25%. LAK's and HSE06's were 12% off. In amorphous InGaZnO₄, ZnGa₂O₄ and ZnAl₂O₄, seven separations of O 1s from a metal's line, less the same in that metal's own oxide, were 92% (0.23 eV) off in r²SCAN, which misses that bar, though the sources themselves scatter by 0.1 to 0.3 eV. The shifts of metal–metal bonds in GaSe and InSe had the right sign and were 33% too small, but are too few for a test. No shift at a vacancy or a hydride was checked.", "series": "XPS shifts: single H atoms in oxygen vacancies in amorphous InGaZnO₄ (cooled at 3 K/ps)", "cell": {"name": "cell 2, site 90", "atoms_with_no_defect": "In24 Ga24 Zn24 O96", "side_Å": 12.95, "film's_density_g/cm³": 5.88}, "charge": "+1", "hydrogen_is": "H on metal", "metals_about_the_vacant_site_in_the_perfect_film": "Ga2Zn", "atoms_within_4_Å_of_the_defect_or_described_below,_by_their_numbers_in_this_cell,_xyz_in_Å": "the vacant site: 0.15 0.29 0.31; H 167: 0.00 0.00 0.00; Ga 35: -1.21 -0.70 0.79; Zn 53: 0.93 0.56 -1.34; Ga 37: 1.58 1.14 1.64; O 79: 2.23 1.21 -0.04; O 76: 0.10 0.83 2.74; O 136: -1.94 -1.96 -0.32; O 120: -2.43 0.42 1.52; O 116: -0.63 -1.90 2.09; O 134: 0.50 2.30 -1.96; O 99: -1.66 -0.25 -2.66; O 117: 1.50 -0.68 -2.70; O 77: 2.50 -0.27 2.50; O 103: 0.31 3.53 0.95; Zn 51: 0.46 -3.26 1.18; In 21: 0.81 -1.14 3.60; Zn 57: -1.88 1.10 3.22; Ga 39: -0.18 -0.78 -3.67; In 6: -0.71 3.73 -1.02; O 164: 1.75 -3.35 -0.33; Zn 69: 1.28 -2.83 -2.21; O 135: 3.75 -1.09 -0.16; O 75: 2.35 2.62 2.56; Ga 24: -2.74 1.24 -2.51", "about_this_form": ["The perfect film here is a lower form of the cell, to which the search for this defect led, though the drawn atoms are the first form's.", "The film doesn't go back once this defect is undone, so its changes include a lasting rearrangement."], "atoms": [{"line": "O 1s of atom 77", "is": "the most changed O within 4 Å", "neighbours_(and_how_many_O_each_metal_has)": "Ga at 1.88 Å (4 O), In at 2.19 Å (7 O), In at 2.19 Å (6 O)", "from_the_defect_Å": 3.26, "in_the_perfect_film": "Ga at 1.98 Å (5 O), In at 2.16 Å (4 O), In at 2.22 Å (6 O), In at 2.32 Å (6 O)", "moved_from_there_Å": 0.24, "initial-state_shift_in_r²SCAN_eV": -0.41, "of_which_the_change_from_the_perfect_film_eV": -0.68, "shift_with_the_hole_eV": {"r²SCAN": -0.52, "LAK": -0.5, "HSE06": -0.54}}, {"line": "Ga 2p of atom 35", "is": "the nearest metal to an H on metal", "neighbours": "O at 1.81, 1.82 and 1.86 Å; H at 1.61 Å; nearest metal Zn at 2.98 Å", "from_the_defect_Å": 1.61, "in_the_perfect_film": "O at 1.80, 1.83, 1.83 and 1.89 Å; nearest metal Zn at 2.97 Å", "moved_from_there_Å": 0.12, "initial-state_shift_in_r²SCAN_eV": 0.12, "of_which_the_change_from_the_perfect_film_eV": 0.49, "shift_with_the_hole_eV": {"r²SCAN": -0.07, "LAK": -0.07, "HSE06": -0.06}}], "other_atoms_within_4_Å": {"columns": "the atom (and its neighbours), its distance from the defect in Å, its initial-state shift in r²SCAN, and the change in that from the perfect film, in eV", "rows": ["Zn 53 (3 O and 1 H, was 4 O) 1.72 0.40 0.82", "Ga 37 (4 O, was 5 O) 2.13 0.19 0.25", "O 79 (Ga2Zn) 2.30 0.10 0.67", "O 76 (InGaZn2) 2.50 -0.04 0.23", "O 136 (InGaZn) 2.77 -0.24 -0.01", "O 120 (InGaZn) 2.86 -0.02 0.04", "O 116 (InGaZn2) 2.89 0.30 -0.11", "O 134 (In2Zn) 3.05 -0.47 0.14", "O 99 (InGa2) 3.15 0.10 -0.01", "O 117 (GaZn3) 3.16 0.33 0.00", "O 103 (In2Ga) 3.31 -0.13 0.00", "Zn 51 (4 O) 3.49 0.02 -0.12", "In 21 (7 O, was 6 O) 3.64 0.15 -0.04", "Zn 57 (4 O) 3.65 0.14 0.15", "Ga 39 (4 O) 3.76 -0.18 -0.08", "In 6 (5 O) 3.79 -0.08 0.04", "O 164 (In2Zn2, was InZn2) 3.79 -0.16 0.19", "Zn 69 (5 O) 3.81 0.12 0.08", "O 135 (InGaZn) 3.89 -0.10 -0.14", "O 75 (In2GaZn) 3.91 0.26 0.11", "Ga 24 (4 O) 3.92 0.30 -0.09"]}, "initial-state_shifts_in_r²SCAN_of_the_cell's_95_O": {"mean_change_from_the_perfect_film_of_the_13_within_4_Å_eV": 0.03, "greatest_eV": {"here": 0.96, "at_the_same_sites_in_the_perfect_film": 1.01}, "number_over_+0.8_eV": {"here": 3, "at_the_same_sites_in_the_perfect_film": 2}}, "rough_addition_to_the_shifts_beside_the_defect_if_it_were_alone,_with_no_background_or_free_carriers,_as_a_point_charge_in_the_film's_calculated_static_permittivity_eV": 0.2, "mean_seconds_for_one_hole_on_16_vCPUs,_with_the_last_two_starting_from_r²SCAN's_orbitals": {"the start in PBEsol": 260, "r²SCAN": 456, "LAK": 550, "HSE06": 2543}, "run_times": ["r²SCAN ground state, with core levels and field gradients, in VASP, 2 runs (168 atoms): 463 to 555 s each on 16 vCPUs (Intel Xeon).", "single points with a core hole in r²SCAN, then LAK, then HSE06, in VASP, 2 runs (168 atoms): 3,689 to 3,934 s each on 16 vCPUs (AMD EPYC, Intel Xeon).", "LAK ground state, with core levels and field gradients, in VASP (168 atoms): 895 s on 16 vCPUs (AMD EPYC).", "HSE06 ground state, with core levels and field gradients, in VASP (168 atoms): 3,363 s on 16 vCPUs (AMD EPYC)."]}